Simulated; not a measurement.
{"formula": "LaAl2", "space_group": "Fd-3m", "property": "surface energy and work function", "of": {"face": "(1 0 0)", "terminations": ["2 Al, with La at 1.02 Å beneath it as cut", "La, with 2 Al at 1.02 Å beneath it as cut"]}, "method": {"name": "r²SCAN on a slab", "program": "our DFT code", "known_error": "In our r²SCAN tests, work functions were 0.2 eV too low on average and up to 0.7 (37 faces of 16 crystals), and five elements' mean surface energies within 21% of measurement; compounds' are untested."}, "notes": ["The surface stress is rough: in our test on one face of a metal, it went from 0.8 to 1.9 N/m with the mesh and the thickness.", "The cut breaks 30.2 La–Al (3.37 Å), 12.1 Al–Al (2.88 Å) and 6.0 La–La (3.52 Å) bonds per nm², for the two new faces together.", "The slab's two sides differ, so its energy and stress are their means, and any pair of numbers is in the order of the terminations.", "The slab is bare and stoichiometric. A learned potential (PET-OMat) chose its cut and starting positions, from which r²SCAN relaxed it, with its middle held. A reconstruction may have been missed, and no other thickness was tried."], "caution": "The crystal's structure or ground state is in some doubt; see the notes after the results.", "values": {"mean_surface_energy_J_per_m2": 1.32, "work_function_eV": [3.75, 2.63], "mean_tensile_surface_stress_averaged_over_directions_N_per_m": 1.0, "outer_atoms_move_out_from_slab_middle_A": [{"Al": -0.26}, {"La": -0.07}]}, "structure": {"origin_choice": 2, "cell": {"a": 8.134}, "sites": [["La", "8a", 0.125, 0.125, 0.125], ["Al", "16d", 0.5, 0.5, 0.5]], "relaxed_in": "r²SCAN", "starting_structure": "a calculated one from the Materials Project", "slab": {"atoms": 24, "thickness_A": 16.3, "surface_cell": {"a": 5.75, "b": 5.75, "gamma": 90.0}}}, "ground_state": {"method": "r²SCAN", "program": "our DFT code", "energy_above_hull_meV_per_atom": 0, "magnetic_order": "none"}, "notes_on_the_results": {"notes": ["Another cut of this face gives 1.24 J/m².", "Another cut of this face gives 1.29 J/m².", "The remaining notes are on the crystal's structure and ground state.", "Only estimates put some other structures of this formula higher, so one may still be lower. They rest partly on a stored DFT result in VASP's r²SCAN, shifted by a fit to the scale of our DFT code's r²SCAN, and partly on a structure that a learned potential relaxed, and DFT didn't."]}, "run_times": {"this_property": ["The learned potential PET-OMat, first guess at the structure, which DFT may not use (6 atoms): 8 s on 4 vCPUs (AMD EPYC).", "The learned potential PET-OMat, screening and relaxations of candidate slabs, 4 runs (at most 112 atoms): from 33 s (1 face) to 1.9 min (7 faces) on 16 vCPUs (AMD EPYC), summing to 3.8 min.", "Our DFT code, r²SCAN relaxation in a fixed cell, 7 runs (cell with vacuum): from 17 s (18 atoms, 49 k-points, 4 steps) to 65 s (30 atoms, 35 k-points, 5 steps) on 16 vCPUs, summing to 5.2 min.", "Our DFT code, r²SCAN single point, 10 runs: from 14 s (18 atoms, 100 k-points, cell with vacuum) to 53 s (30 atoms, 70 k-points, cell with vacuum) on 16 vCPUs (AMD EPYC), summing to 5.3 min.", "Our DFT code, r²SCAN single point, 3 runs (6 atoms): from 35 s (1,400 k-points) to 78 s (1,610 k-points) on 4 vCPUs (AMD EPYC), summing to 2.6 min.", "Together these used 4.0 vCPU-hours.", "These runs were for 7 cuts of its faces together."]}}